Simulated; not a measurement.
{"formula": "Ca4Pt3Au", "space_group": "Pmm2", "property": "Mössbauer parameters", "of": {"nucleus": "197Au"}, "method": {"name": "r²SCAN", "program": "dft", "known_error": "Those of linear gold(I) were 11 to 38% too small, and those of square-planar gold(III) up to 1.9 mm/s off, most of all where the measured one is near zero."}, "notes": ["Spin–orbit coupling is left out, which can move the gradients at and beside Pt and Au. In our tests it moved some heavy elements' by next to nothing, and Bi's in Bi₂Se₃ by over half.", "The line was fitted to shifts from −1.47 to +2.45 mm/s, so one outside that range may be further off."], "structure": {"cell": {"a": 3.945, "b": 4.398, "c": 10.749}, "sites": [["Ca", "1a", 0, 0, 0], ["Ca", "1b", 0, 0.5, 0.2944], ["Ca", "1c", 0.5, 0, 0.5062], ["Ca", "1d", 0.5, 0.5, 0.7771], ["Pt", "1a", 0, 0, 0.7246], ["Pt", "1b", 0, 0.5, 0.5668], ["Pt", "1c", 0.5, 0, 0.2232], ["Au", "1d", 0.5, 0.5, 0.0656]], "relaxed_in": "r²SCAN", "starting_structure": "a guess, made by putting other elements into a known structure and scaling its cell"}, "values": {"sites": {"Au": {"isomer_shift_mm_per_s": null, "quadrupole_splitting_mm_per_s": 2.16, "Vzz_1e21_V_per_m2": 19.9, "asymmetry": 0.38, "Vzz_axis": "along a"}}}, "ground_state": {"method": "r²SCAN", "program": "dft", "energy_above_hull_meV_per_atom": 10, "magnetic_order": "none"}, "notes_on_the_results": {"notes": ["The parameters are for atoms at rest. Velocities are for the γ ray of 77.3 keV. The splitting has the sign of eQVzz, for the ground level's tabulated quadrupole moment Q of +547 mb (Stone, IAEA, INDC(NDS)-0833, 2021).", "At Au the isomer shift comes out as +6.95 mm/s.", "By Löwdin's projections in the DFT code, Au's d orbitals hold 9.71 electrons, and dxy + dx²−y² − (dxz + dyz)/2 − dz² is −0.02, with z along the axis of Vzz. These counts move charge from anions to cations, so they compare only between sites with like neighbours, and to about 0.03 electron. A positive imbalance makes Vzz more positive, but uneven p orbitals, which aren't counted, often outweigh it.", "The isomer shift is against a source in Pt, from the density at the nucleus by a straight line that is fitted to the measured shifts of 12 sites. It misses those by nearly a fifth of their range, so the shift isn't given as a value."]}, "run_times": {"this_property": ["r²SCAN single point with electric field gradients (8 atoms, 2,160 k-points): 9.1 min on 4 vCPUs (Intel Xeon).", "r²SCAN single point with electric field gradients on a coarser k-mesh as a check (8 atoms, 1,040 k-points): 3.1 min on 4 vCPUs (Intel Xeon).", "r²SCAN single point (8 atoms, 504 k-points): 94 s on 4 vCPUs (Intel Xeon).", "Together these used 55 vCPU-minutes."]}}